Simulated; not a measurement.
{"formula": "Ce3GaS6", "space_group": "Cmc2_1", "property": "relaxed structure and formation energy", "method": {"name": "r²SCAN", "program": "dft", "known_error": "On compounds other than oxides and halides in our tests, it missed measured formation enthalpies by 0.06 eV per atom and volumes by 1.6% on average. Its competing phases and elements may have used any of our builds. Put on one zero, their energies agreed within 0.13 meV per atom in nine of ten, but about one magnetic run in fifty ended in another state."}, "notes": ["A learned potential took the relaxation's first steps, and DFT finished it. No distortion of lower symmetry was looked for, except any that an order of spins or orbitals brings, so the crystal may be unstable against one.", "The hull is built from a list of measured and predicted phases of these elements, in the same method. Most of those were relaxed by a learned potential and then loosely by DFT, which in a few left the potential's cell as it was.", "A label such as Ce1 counts that element's sites, in the structure's order.", "The formation energy is relative to fcc Ce, α-Ga and orthorhombic S₈.", "Our list of phases has no other structure of this formula, so none was compared.", "r²SCAN leaves the 4f electron of trivalent Ce at the Fermi level, which can make an insulator a metal. A partly filled 4f shell has several states in r²SCAN, and a calculation can end in one that is up to 0.1 eV per atom above the lowest.", "Beside the open 4f shell of trivalent Ce, Eu or Yb, the gap in r²SCAN usually opens at the 4f levels, and was 4 to 8 times too narrow in our tests on five oxides.", "r²SCAN can choose the wrong magnetic order, or give one to a crystal that really has none.", "The moment on Ce is the spin alone, without the orbital moment, which opposes the spin and is usually larger."], "caution": "Some of these results are doubtful; see the notes after them.", "structure": {"cell": {"a": 11.073, "b": 13.827, "c": 6.675}, "sites": [["Ce", "4a", 0, 0.1037, 0], ["Ce", "8b", 0.1859, 0.3985, 0.0684], ["Ga", "4a", 0, 0.3037, 0.6151], ["S", "4a", 0, 0.2844, 0.2765], ["S", "4a", 0, 0.4582, 0.7471], ["S", "8b", 0.1607, 0.0221, 0.2857], ["S", "8b", 0.1613, 0.2376, 0.779]], "relaxed_in": "r²SCAN", "before_relaxation": {"source": "a calculated one from the Alexandria database", "space_group": "Cmc2_1", "cell": {"a": 10.976, "b": 13.695, "c": 6.652}, "sites": [["Ce", "4a", 0, 0.1027, 0], ["Ce", "8b", 0.1824, 0.3996, 0.0722], ["Ga", "4a", 0, 0.3024, 0.6185], ["S", "4a", 0, 0.2829, 0.2748], ["S", "4a", 0, 0.4603, 0.7548], ["S", "8b", 0.1611, 0.0229, 0.2865], ["S", "8b", 0.1637, 0.2359, 0.787]]}}, "values": {"formation_energy_eV_per_atom": -2.04, "energy_above_hull_meV_per_atom": 0, "cohesive_energy_eV_per_atom": 5.29, "band_gap_eV": 0.7, "gap_is_direct": false, "least_direct_gap_eV": 0.72, "density_g_per_cm3": 4.44, "volume_Å3_per_atom": 25.55, "magnetic_order": "ferromagnetic", "kind_of_order_is_decided_in_this_method": false, "net_moment_μB_per_formula_unit": 3.0, "dimensions_of_bonding": 3, "is_polar": true, "nearest_neighbours_Å": {"Ga–S": 2.28, "Ce–S": 2.77}, "neighbours": {"Ce1 and Ce2": "7 S at 2.77 to 3.11 Å", "Ga": "4 S (1 at 2.28, 2 at 2.29 and 1 at 2.31 Å) [GaS₄ tetrahedron, angles 101 to 119°]", "S1 and S4": "1 Ga at 2.28 to 2.29 Å and 3 Ce at 2.89 to 3.11 Å", "S2": "1 Ga at 2.31 Å and 4 Ce (2 at 3.09 and 2 at 3.10 Å)", "S3": "4 Ce at 2.77 to 2.87 Å"}, "shortest_distances_of_other_pairs_Å": {"Ce–Ga": 3.77}, "lowest_mixture_of_other_formulas": [{"formula": "Ce2S3", "space_group": "Pnma", "share_of_atoms": 0.75, "formation_energy_eV_per_atom": -2.422, "structure_is_from": "the Materials Project"}, {"formula": "Ga2S3", "space_group": "Cc", "share_of_atoms": 0.25, "formation_energy_eV_per_atom": -0.813, "structure_is_from": "the Materials Project"}], "energy_above_that_mixture_meV_per_atom": -20}, "notes_on_the_results": {"notes": ["The lowest orders that were compared lie within 1 meV per magnetic atom of each other, so in this method the crystal would order only below about 10 K, if at all, unless other pairs of spins couple more strongly.", "Through its 7 S, Ce1 shares edges with 8 Ce and 1 Ga, and corners with 2 Ce and 1 Ga. Through its 7 S, Ce2 shares a face with 1 Ce, edges with 5 Ce and 1 Ga, and corners with 5 Ce and 3 Ga. Through its 4 S, Ga shares edges with 3 Ce, and corners with 7 Ce.", "The relaxed crystal is itself among the listed phases, one built by analogy with a form of Dy₃GaS₆.", "The magnetic order is undecided, since the lowest states are too close to rank with confidence.", "The band gap is indirect, from the zone-boundary point k = (0.5, 0.5, 0) to a point near k = (0, 1, 0.28). Both edges of the gap belong to the majority spin. The least direct gap within one spin lies at a point near k = (0, 1, 0.25). Here k is in the reciprocal axes of the conventional cell."]}, "run_times": {"relaxation_and_ground_state": ["The learned potential PET-MAD, first guess at the structure, which DFT may not use (20 atoms): 20 s on 4 vCPUs (AMD EPYC).", "r²SCAN single point (20 atoms, 24 k-points, spin-polarised): 27 min on 4 vCPUs (Intel Xeon).", "r²SCAN single point, 17 runs (spin-polarised): from 2.8 min (20 atoms, 48 k-points, light settings) to 42 min (40 atoms, 24 k-points, light settings) on 16 vCPUs, summing to 4.2 h.", "r²SCAN single point (40 atoms, 48 k-points, spin-polarised): 9.6 min on 32 vCPUs (AMD EPYC).", "r²SCAN relaxation, with its SCF unconverged (20 atoms, 48 k-points, spin-polarised): 87 s on 16 vCPUs (AMD EPYC).", "r²SCAN relaxation (20 atoms, 48 k-points, spin-polarised, 8 steps): 30 min on 16 vCPUs (Intel Xeon).", "r²SCAN single point (20 atoms, 48 k-points, light settings): 50 s on 4 vCPUs (Intel Xeon).", "r²SCAN single point, 8 runs (spin-polarised): from 65 s to 2.0 min (both of those: 20 atoms, 48 k-points, light settings) on 16 vCPUs, summing to 11 min.", "r²SCAN single point with band energies, 4 runs (20 atoms, 96 k-points, spin-polarised): from 3.6 min to 16 min (both of those: bands at 61 k-points) on 16 vCPUs, summing to 48 min.", "Together these used 98 vCPU-hours."]}}